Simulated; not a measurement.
{"formula": "Nb3Ge", "space_group": "Pm-3n", "property": "barrier to an atom's migration", "of": {"atom": "Nb", "mechanism": "vacancy", "path": "the easiest"}, "method": {"name": "r²SCAN in a supercell, on paths from nudged elastic bands in the learned potential PET-OMat", "program": "The DFT code, with UPET 0.3.1 and ASE 3.30 for the paths", "known_error": "For vacancies in eight pure metals in our tests, plain r²SCAN missed measured barriers by 0.12 eV on average."}, "notes": ["The barrier is the least energy, above the lowest form of one isolated vacancy, at which the hops that were found join into an endless path. The energy to make the vacancy, its binding to other defects, and zero-point motion are left out.", "The supercell has 64 atoms and repeats every 10.3 Å, with the crystal's lattice held. The vacancy is neutral, since the crystal is a metal.", "The potential's own figures come from structures that the learned potential PET-OMat relaxed and DFT didn't. The potential was trained on PBE.", "Only hops between Nb's own sites were tried, though in an alloy a path through another element's may be lower.", "Within one search, any second potential only recalculates the energies, with no atom moved, and its figures aren't given here.", "The search follows a limited number of forms and hops, and can miss a lower path.", "Fixed settings of the search for hops, unless a run says otherwise: BFGS relaxes the defect's forms to 0.015 eV/Å or for 150 steps, whichever comes first. Each hop is first relaxed halfway along, in up to 5 of the roomiest ways past the atoms in between. Only hops that may bear on a barrier, and a few more, get a band, by one of those ways. Another way gets one only if its middle lies below that band's top, so a lower way can be missed. A band starts with 5 to 9 images between its ends, and has springs of 1 eV/Å² and the improved tangent. FIRE moves it to 0.3 eV/Å or for 25 steps, and then, with its top image climbing and looser limits for the others, to 0.04 eV/Å or for 80 steps. A band that passes a resting place is split there. A top image that hasn't settled is then moved on its own, by BFGS. A hop is given up if its ends relax to other places, if over 0.12 eV/Å is left on its top image, or if an atom jumps over 2.2 Å between images. In a larger cell BFGS relaxes each form and saddle to 0.01 eV/Å or for 110 steps, with a saddle kept from moving along its band. Any band still running 120 minutes into the search is stopped, and so is any relaxation at 180 minutes.", "Fixed settings of DFT's correction of a hop: it takes up to 10 quasi-Newton steps, which start from the potential's force constants and move no atom over 0.2 Å. They end once the next is predicted to change the energy by under 0.02 eV, or 0.06 after the last that is allowed, and that change is added. A saddle whose first forces reach 0.15 eV/Å (rms) is also tested by a step off it, if any step is left.", "The remaining notes are on the crystal's structure and ground state.", "A real form can lie above another if it is made at high pressure or temperature. DFT can also misrank two forms, as r²SCAN puts rutile above anatase, and hcp Co above bcc."], "caution": "Some of these results are doubtful; see the notes after them.", "values": {"barrier_eV": 0.58, "path_crosses_the_crystal": "along ⟨100⟩, or along a like direction in a separate row", "hops_calculated_in_DFT": [{"between": "two Nb sites", "length_Å": 2.57, "direction": "along ⟨100⟩", "saddle_above_the_lowest_form_eV": 0.58}], "neighbours_of_the_moving_atom": {"at_the_limiting_saddle": "2 Ge at 2.72 Å and 4 Nb at 2.91 Å", "nearest_other_atom_there": "Ge at 3.68 Å", "nearest_Ge_there_had_they_not_moved": "2.57 Å", "nearest_Ge_when_it_is_on_its_lattice_site": "4 at 2.88 Å"}, "by_the_learned_potential_alone": {"barrier_without_size_correction_eV": null, "energies_along_the_limiting_hop_without_size_correction_eV": [0.0, 0.29, 0.75, 0.97, 0.72, 0.27, 0.0], "limiting_hop_bows_by_Å": 0.0}}, "structure": {"cell": {"a": 5.147}, "sites": [["Nb", "6c", 0.25, 0, 0.5], ["Ge", "2a", 0, 0, 0]], "relaxed_in": "r²SCAN", "starting_structure": "a calculated one from the Materials Project"}, "ground_state": {"method": "r²SCAN", "program": "dft", "energy_above_hull_meV_per_atom": 50, "magnetic_order": "ferromagnetic", "kind_of_order_is_decided_in_this_method": false}, "notes_on_the_results": {"notes": ["The barrier isn't corrected for the strain between the defect and its periodic copies, which is often worth 0.1 eV. The potential's correction, from a cell of 256 atoms (17.8 Å), wasn't applied, since the potential misses r²SCAN's energy for a form or saddle here by over 0.2 eV.", "The vacancy and the saddle were both started with a spin, and ended with none.", "On the potential's vacancy and saddle, r²SCAN found forces of 0.13 eV/Å (rms). Relaxing them in r²SCAN moved atoms by up to 0.06 Å. That took 1 step for the vacancy and 1 step for the saddle.", "Of 2 candidate hops, the potential has a finished band for each. With no correction for the cell's size, it has the limiting hop's top at 0.97 eV. The lowest hop that this calculation left to the potential is one of 3.15 Å along ⟨211⟩, with its top at 1.56 eV.", "Joining hops into one network in all three directions takes 1.30 eV with a size correction, by a calculation that rests partly on structures which only the potential relaxed.", "The potential's own barrier has no value, since the top of a hop that may decide the barrier changes from 0.97 to 0.70 eV between supercells of 64 and 256 atoms. Taken as they stand, its energies give 0.97 eV in this supercell. PET-OMat takes no spins as input, and learned mostly from parallel ones.", "The remaining notes are on the crystal's structure and ground state.", "Another structure of this formula, one from the Materials Project in space group P4_2/n, lies 42 meV per atom below the crystal.", "The magnetic order is undecided, since the lowest states are too close to rank with confidence. DFT often gives a metal weak moments that the real one lacks, so this one's may not be real."]}, "run_times": {"this_property": ["The learned potential PET-OMat, relaxations and nudged elastic bands for a vacancy's hops, then single points of the smaller cell in MACE-MPA-0 (63 atoms, at least 2 paths, minima and saddles relaxed again with 255 atoms): 45 s on 16 vCPUs (AMD EPYC).", "The learned potential PET-OMat, finite-difference Hessian to precondition DFT's steps, 2 runs (63 atoms): 26 to 33 s each on 4 vCPUs (Intel Xeon).", "r²SCAN single point, 8 runs (63 atoms, 54 k-points, spin-polarised): 2.2 to 4.8 min each on 16 vCPUs (AMD EPYC), summing to 28 min.", "Together these used 7.8 vCPU-hours."]}}